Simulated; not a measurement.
{"formula": "C6H8O6U", "space_group": "P-1", "property": "refractive index and optical absorption", "method": {"name": "r²SCAN+rVV10 by independent particles, moved to HSE06's gap, without excitons, local fields, phonons or spin–orbit coupling", "program": "dft", "known_error": "In our tests on 54 crystals with direct gaps over 1.2 eV, it missed the refractive index measured below the gap by 3% on average, while Abbe numbers were about a quarter too high, and absorption near the edge was often only half the measured."}, "notes": ["With an empty 5f shell, the real absorption can begin far under HSE06's gap. UO₃'s begins about 1 eV under it (Wei et al., Chem. Sci. 16, 6744, 2025), and uranyl salts absorb from 2.5 eV (Skrodzki et al., Sci. Rep. 8, 11629, 2018), though our HSE06 gives UO₂F₂ a gap of 5.0 eV. If p, d or f levels of uranium form a band edge, spin–orbit coupling mixes them, which can brighten a weak or forbidden transition, though not one that parity forbids, and can shrink the spread between polarisations. r²SCAN+rVV10 misplaces the f levels of uranium, so the transitions from or to them are unreliable.", "The onsets share the error of HSE06's gap.", "Coordinates of k are in the reciprocal axes of the conventional cell.", "The remaining notes are on the crystal's structure and ground state.", "The gap in r²SCAN+rVV10 is typically 20 to 30% too narrow, by our tests.", "With spin–orbit coupling a gap in r²SCAN+rVV10 is usually too narrow, so it needn't be nearer the real one than the gap without."], "caution": "Some of these results are doubtful; see the notes after them.", "structure": {"cell": {"a": 5.401, "b": 8.848, "c": 9.219, "alpha": 86.93, "beta": 80.75, "gamma": 79.88}, "sites": [["U", "2i", 0.0612, 0.013, 0.2691], ["H", "2i", 0.0354, 0.4939, 0.8326], ["H", "2i", 0.1089, 0.4169, 0.5998], ["H", "2i", 0.2143, 0.5866, 0.9313], ["H", "2i", 0.3402, 0.532, 0.3752], ["H", "2i", 0.3705, 0.334, 0.0549], ["H", "2i", 0.3764, 0.2797, 0.6169], ["H", "2i", 0.4569, 0.3327, 0.8617], ["H", "2i", 0.3983, 0.6162, 0.6225], ["C", "2i", 0.1101, 0.4903, 0.9363], ["C", "2i", 0.1759, 0.2011, 0.9425], ["C", "2i", 0.1862, 0.2422, 0.4462], ["C", "2i", 0.2956, 0.341, 0.9513], ["C", "2i", 0.2777, 0.35, 0.5358], ["C", "2i", 0.4468, 0.4538, 0.4486], ["O", "2i", 0.0491, 0.1936, 0.8399], ["O", "2i", 0.0926, 0.127, 0.5109], ["O", "2i", 0.206, 0.094, 0.0379], ["O", "2i", 0.197, 0.2572, 0.3099], ["O", "2i", 0.2436, 0.8757, 0.7356], ["O", "2i", 0.366, 0.9016, 0.2779]], "relaxed_in": "r²SCAN+rVV10", "starting_structure": "a measured one from the Crystallography Open Database"}, "values": {"refractive_index_at_long_wavelengths": 1.68, "electronic_permittivity": 2.81, "refractive_index_at_589_nm": 1.7, "refractive_index_at_589_nm_by_polarisation": {"at 55° from c": 1.66, "at 40° from b": 1.68, "at 36° from c": 1.76}, "birefringence_at_long_wavelengths": 0.092, "birefringence_at_589_nm": 0.099, "abbe_number": 41, "onset_of_direct_absorption_at_1_per_μm_eV": 4.72, "onset_above_band_gap_eV": 0.04, "onset_of_direct_absorption_at_10_per_μm_eV": 4.97, "direct_absorption_at_589_nm_per_μm": 0, "efficiency_of_an_ideal_solar_cell_0.5_μm_thick_by_direct_absorption_percent": 0.0}, "ground_state": {"method": "r²SCAN+rVV10", "program": "dft", "energy_above_hull_meV_per_atom": 131, "magnetic_order": "none"}, "notes_on_the_results": {"notes": ["Every transition is moved up by 1.76 eV, which makes the least direct gap 4.68 eV, as in HSE06. That is also its band gap, to within 0.02 eV.", "The transition across r²SCAN+rVV10's least direct gap, at the zone-boundary point k = (0.5, 0, 0.5), is forbidden or nearly so: its Kane energy 2|p|²/m is under 0.01 eV. No transition at that point up to 3.0 eV higher has a mean Kane energy of 1 eV.", "Some polarisation reaches 1 per μm at 4.68 eV, and at 5.07 eV all of them do, a spread of 0.39 eV. The first polarisation lies at 28° from c and the last at 36° from a, 83° apart.", "Up to 12 eV, the mean ε₂, smoothed by 0.1 eV, has peaks of 1.4 at 5.2 eV, 1.4 at 8.0 eV, 2.6 at 8.9 eV and 2.1 at 11.2 eV.", "Spin–orbit coupling, which is left out, narrows the least direct gap by 0.19 eV, and may move the onsets by as much.", "A uranyl group also absorbs light from about 2.5 eV (Skrodzki et al., 2018, Sci. Rep. 8, 11629), by an excitation within the group, which a band gap leaves out."]}, "run_times": {"this_property": ["HSE06 single point with band energies (42 atoms, 30 k-points, bands at 6 k-points): 3.9 min on 32 vCPUs (AMD EPYC).", "r²SCAN+rVV10 single point with independent-particle optics, 2 runs (42 atoms, 40 k-points): 26 s (1 k-point for the optics, 84 empty bands) and 3.9 min (127 empty bands, k·p interpolation between the k-points) on 16 vCPUs (AMD EPYC).", "Together these used 3.2 vCPU-hours."]}}